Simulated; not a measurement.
{"formula": "Ti10MnSb5", "space_group": "I422", "property": "electric field gradients and quadrupole couplings", "method": {"name": "r²SCAN", "program": "dft", "known_error": "In our tests on 74 crystals, none a known magnet or with a U, 83 quadrupole couplings lay typically 10% from the measured ones, but small ones can be far off, and in four salts with nearly degenerate d orbitals Fe's Mössbauer splittings were mostly 1.6 to 3 times too large."}, "notes": ["The gradients are for atoms at rest. Vzz is the tensor's principal value of largest size. A coupling is the size of eQVzz/h, for the isotope's tabulated quadrupole moment Q (Stone, IAEA, INDC(NDS)-0833, 2021). A site's number counts its element's sites in the structure's order.", "Spin–orbit coupling is left out, which can move the gradients at and beside Sb. In our tests it moved some heavy elements' by next to nothing, and Bi's in Bi₂Se₃ by over half.", "The gradients are those of the magnetic state, whose order, uneven filling of the orbitals or slight distortion can give a site a gradient or an asymmetry that the structure's symmetry forbids. Where it makes a site's atoms differ, the largest is given. An NQR line leaves out the hyperfine field of that order, which would split it.", "The remaining notes are on the crystal's structure and ground state.", "r²SCAN can give a metal moments that are too large, or that the real one lacks, and can choose the wrong order."], "caution": "Some of these results are doubtful; see the notes after them.", "values": {"sites": {"Ti1": {"Vzz_1e21_V_per_m2": -3.04, "asymmetry": 0.22, "isotope": "49Ti", "quadrupole_coupling_size_MHz": 18.2, "highest_NQR_line_MHz": 3.87}, "Ti2": {"Vzz_1e21_V_per_m2": -2.51, "asymmetry": 0.2, "isotope": "49Ti", "quadrupole_coupling_size_MHz": 15.0, "highest_NQR_line_MHz": 3.2}, "Mn": {"Vzz_1e21_V_per_m2": 2.83, "asymmetry": 0.0, "isotope": "55Mn", "quadrupole_coupling_size_MHz": 22.6, "highest_NQR_line_MHz": 6.78}, "Sb1": {"Vzz_1e21_V_per_m2": -1.37, "asymmetry": 0.0, "Vzz_axis": "along c (towards a neighbouring Mn)", "isotope": "121Sb", "quadrupole_coupling_size_MHz": 17.9, "highest_NQR_line_MHz": 5.38}, "Sb2": {"Vzz_1e21_V_per_m2": 12.7, "asymmetry": 0.73, "Vzz_axis": "at 62° to its shortest bond (to Ti)", "isotope": "121Sb", "quadrupole_coupling_size_MHz": 167, "highest_NQR_line_MHz": 46.1}}}, "structure": {"cell": {"a": 10.487, "c": 5.268}, "sites": [["Ti", "4c", 0, 0.5, 0], ["Ti", "16k", 0.076, 0.2211, 0.7606], ["Mn", "2a", 0, 0, 0], ["Sb", "2b", 0, 0, 0.5], ["Sb", "8j", 0.3367, 0.8367, 0.25]], "relaxed_in": "r²SCAN", "starting_structure": "a guess, made by putting other elements into another crystal's structure, and relaxing or resizing it with learned potentials"}, "ground_state": {"method": "r²SCAN", "program": "dft", "energy_above_hull_meV_per_atom": 0, "magnetic_order": "antiferromagnetic"}, "notes_on_the_results": {"notes": ["By Löwdin's projections, Sb1's p orbital along the axis of Vzz holds 1.31 electrons, and the two across it 1.31 each on average; Sb2's p orbital along the axis of Vzz holds 1.27 electrons, and the two across it 1.32 each on average. These counts move charge from anions to cations, so they compare only between sites with like neighbours, and to about 0.03 electron. In our tests an imbalance of under 0.2 electron followed the gradient poorly.", "At Ti1, Ti2 and Mn, a coarser mesh of k-points may change the gradient by up to a quarter, or by 0.04 × 10²¹ V/m² where it is small."]}, "run_times": {"this_property": ["r²SCAN single point with electric field gradients, 2 runs (32 atoms, spin-polarised): 91 s (90 k-points) and 2.2 min (180 k-points) on 16 vCPUs (AMD EPYC).", "r²SCAN single point (32 atoms, 160 k-points, spin-polarised): 2.5 min on 16 vCPUs (AMD EPYC).", "Together these used 99 vCPU-minutes."]}}